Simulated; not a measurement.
{"formula": "GdAlO3", "space_group": "Pnma", "property": "the electronic and static permittivities, Born charges and optical vibrations at Γ", "method": {"name": "the dielectric response, starting from the crystal as relaxed in PBE", "program": "our DFT code", "run_in": "PBE", "as_run": ["Our DFT code calculated the response to a field and the vibrations at Γ by perturbation theory in PBE, for the relaxed crystal, in its magnetic order."], "by_quantity": ["birefringence: PBE, of the electrons alone, at long wavelengths; in size", "refractive index: PBE, of the electrons alone, at long wavelengths"], "in_general": "Perturbation theory gives the electronic permittivity and, except in most magnets, the Born charges. Where it can't take the ground state's functional, another stands in. Harmonic vibrations give the ions' part. Against measurements, r²SCAN's electronic permittivity was typically 5% off (HSE06's 2%), at worst 31% high or 66% low, and the top frequency 3%. Across 120 crystals, r²SCAN's static permittivity was typically 4% off below 20, and 21% above. Our DFT code gives the electrons' response and force constants. A repeat uses VASP. Our own scripts take slopes where runs give only forces or Berry phases, impose symmetry and sum rules, find the modes, and apply Gonze and Lee's formulas."}, "notes": ["Our DFT code calculated the response to a field and the vibrations at Γ by perturbation theory in PBE, for the relaxed crystal, in its magnetic order."], "values": {"electronic_permittivity": 4.51, "static_permittivity": 21.4, "refractive_index": 2.125, "birefringence": 0.033, "lowest_optical_vibration_at_Γ_in_cm⁻¹": 91, "highest_vibration_at_Γ_without_the_longitudinal_shift_in_cm⁻¹": 699, "highest_vibration_at_Γ_with_the_longitudinal_shift_in_cm⁻¹": 699}, "structure": {"cell": {"a": 5.373, "b": 7.509, "c": 5.281}, "sites": [["Gd", "4c", 0.0443, 0.25, 0.4897], ["Al", "4a", 0, 0, 0], ["O", "4c", 0.4821, 0.25, 0.5781], ["O", "8d", 0.2117, 0.5415, 0.7123]], "relaxed_in": "PBE", "starting_structure": "a measured one from the Crystallography Open Database"}, "notes_on_the_results": {"notes": ["Electronic permittivity ε∞, with the ions held: 4.52 along a, 4.44 along b and 4.58 along c, with a mean of 4.51. Well below the gap and above the vibrations, the mean gives a refractive index of 2.125, and the birefringence is 0.033.", "Born charges in e, as means over directions: Gd +4.10, Al +3.00, O1 −2.38 (principal values −2.67, −2.37 and −2.09), O2 −2.37.", "Static permittivity, with the ions free and the cell held: 21.5 along a, 20.7 along b and 22.0 along c, with a mean of 21.4. Of the 16.9 that the ions add to the mean, 3.79 comes from the vibration at 192 cm⁻¹ (kinetic energy 52% O, 31% Gd and 17% Al), 3.65 from that at 187 cm⁻¹ (55% O, 30% Gd and 15% Al) and 3.47 from that at 195 cm⁻¹ (49% O, 33% Gd and 18% Al). The lowest vibration that adds 0.1 or more is at 120 cm⁻¹ (92% Gd), and adds 0.11. The polar vibrations' mean frequency, weighted by what each adds and taken over inverse squares, is 218 cm⁻¹.", "Optical vibrations at Γ, without the longitudinal shift, run from 91 to 699 cm⁻¹, and number 57. The lowest one's kinetic energy is 96% Gd, and the highest one's 100% O. With the field that a long polar wave brings, the polar vibrations reach 697 cm⁻¹ at most, so the highest frequency is still the 699 of one that isn't polar."]}, "run_times": {"this_calculation": ["Our DFT code, PBE DFPT Γ-point phonons, permittivity and Born charges with their ground state (20 atoms, 54 k-points, 96-point k-mesh for the field's response in a reduced basis, spin-polarised): 4.9 min on 16 vCPUs (AMD EPYC)."]}}